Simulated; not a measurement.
{"formula": "Rb2AgBrCl3", "space_group": "Amm2", "property": "band gap", "method": {"name": "HSE06, without phonons or spin–orbit coupling", "program": "dft", "known_error": "We have no test on such magnets, and in our tests on 44 magnetic insulators of 3d metals HSE06 missed the measured gap by 0.7 eV on average."}, "notes": ["Whether the gap is direct is judged in the zone of the magnetic cell, which is twice as large as the crystal's primitive cell and folds its bands.", "The remaining notes are on the crystal's structure and ground state.", "r²SCAN+rVV10 can choose the wrong magnetic order, or give one to a crystal that really has none."], "structure": {"cell": {"a": 4.204, "b": 10.802, "c": 10.275}, "sites": [["Rb", "4d", 0, 0.2394, 0], ["Ag", "2b", 0.5, 0, 0.2535], ["Br", "2b", 0.5, 0, 0.5029], ["Cl", "2b", 0.5, 0, 0.0138], ["Cl", "4e", 0.5, 0.2258, 0.2521]], "relaxed_in": "r²SCAN+rVV10", "starting_structure": "a calculated one from the Open Quantum Materials Database"}, "values": {"band_gap_eV": 1.53, "gap_type": "indirect", "least_direct_gap_eV": 1.6, "sizes_of_the_largest_moments_within_atomic_spheres_μB": {"Ag": 0.36, "Br": 0.15, "Cl": 0.12}}, "ground_state": {"method": "r²SCAN+rVV10", "program": "dft", "energy_above_hull_meV_per_atom": 52, "band_gap_eV": 0.61, "magnetic_order": "antiferromagnetic"}, "run_times": {"this_property": ["HSE06 single point with band energies (14 atoms, 3×3×3 k-mesh, bands at 5 k-points, spin-polarised): 79 s on 16 vCPUs (Intel Xeon)."]}}